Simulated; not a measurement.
{"material": "amorphous Hf₀.₇Y₀.₃O₁.₈₅ on GaN", "family": "amorphous insulators on GaN and silicon carbide", "design": {"channel": "GaN", "host": "Hf", "guest": "Y", "share": 0.3, "nitrogen": 0}, "what": "one cell of amorphous Hf₀.₇Y₀.₃O₁.₈₅", "formula": "Hf24Y10O63", "method": "Quenched from the melt with the learned potential PET-MAD, which also gave the vibrations, and relaxed with its cell in r²SCAN (our DFT code). The gap with vibrations is from one snapshot, so its difference from the gap at rest is noisy. A gap is at Γ. It passes over one filled level for every 20 anions, and up to as many empty ones that are spread over fewer than ten atoms. The optical permittivity is from r²SCAN in VASP.", "check_against_measurements": {"summary": "Barriers for holes were compared with 18 photoemission values from three groups, mostly of simple oxides on GaN. A change of insulator within one group's values was 0.63 eV off, against 1.03 eV for predicting no change, but among the metal oxides alone it was hardly better than predicting no change. Barriers for electrons failed the same check (1.6 eV off, no better than no change), and oxynitrides, the interface's own dipole and the other properties are unchecked.", "properties": {"barrier for holes": {"bar": "missed, with an error in a change of 0.63 eV, where 0.5 was allowed and predicting no change gives 1.03", "least_change_taken_as_resolved": "0.65 eV"}}, "failed": {"barrier for electrons": "an error in a change of 1.63 eV, against a bar of 0.50 and 1.60 for predicting no change"}}, "known_limit": "Against 12 measured cases on GaN and SiC, ten of this method's conduction edges were within about 0.8 eV, as often high as low. MgO's was about 3 eV too low, and that of an oxide of Al and Ti 1.5 eV too high. So a change in the barrier for electrons between insulators was no better than predicting none.", "caveats": ["By our own rule, a cell is partly crystallised if its cations' strongest Bragg peak is over half a perfect crystal's. Glassy ones have 0.15 to 0.4 of it, and some lie between.", "The hybrid's gaps of these glasses can miss those of real films by about 2 eV either way. Silica's is 9.9 eV against a measured 8.9 (Afanas'ev and Stesmans, 2000), and MgO's barriers on GaN are 2.3 eV for holes and 0.1 for electrons, against a measured 1.2 and 2.8 (Supardan and colleagues, 2019)."], "quench_ps": 14.7, "partly_crystallised": true, "density_g_cm3": 8.21, "optical_permittivity_zz": 4.215, "gap_ev": {"r2scan": 4.647, "hse06": 5.72, "dielectric_dependent_pbe0": 6.355, "dielectric_dependent_pbe0_with_vibrations": 6.101}, "cations": {"Hf": {"anions_around": 6.458, "median_bond_angstrom": 2.099}, "Y": {"anions_around": 6.9, "median_bond_angstrom": 2.345}}, "largest_force_left_ev_angstrom": 0.052, "structure_from_learned_potential": {"lattice_angstrom": [[10.779, 0.0, 0.0], [0.0, 10.779, 0.0], [0.0, 0.0, 10.779]], "sites_fractional": [["O", 0.7153, 0.5255, 0.401], ["Hf", 0.7271, 0.6662, 0.0819], ["O", 0.3622, 0.001, 0.5744], ["O", 0.1167, 0.3408, 0.0692], ["Hf", 0.3141, 0.5057, 0.4365], ["O", 0.8504, 0.9013, 0.5536], ["O", 0.7741, 0.5183, 0.1797], ["Y", 0.4389, 0.0487, 0.235], ["O", 0.4886, 0.441, 0.3937], ["O", 0.3019, 0.1501, 0.3532], ["O", 0.0955, 0.8479, 0.5221], ["O", 0.0247, 0.6009, 0.2276], ["O", 0.5194, 0.5697, 0.1694], ["O", 0.6447, 0.4215, 0.9065], ["Hf", 0.4859, 0.0709, 0.73], ["Hf", 0.5995, 0.2407, 0.987], ["O", 0.8597, 0.9052, 0.7983], ["O", 0.2092, 0.4073, 0.7773], ["Hf", 0.9842, 0.0167, 0.5001], ["O", 0.9333, 0.3385, 0.2988], ["O", 0.9889, 0.9355, 0.3187], ["O", 0.9085, 0.7004, 0.4103], ["Hf", 0.818, 0.1887, 0.2563], ["Hf", 0.2415, 0.269, 0.9322], ["Hf", 0.1662, 0.5257, 0.1392], ["O", 0.1173, 0.0471, 0.6463], ["O", 0.5666, 0.0859, 0.0787], ["O", 0.455, 0.6752, 0.4104], ["O", 0.1346, 0.8834, 0.1208], ["O", 0.6026, 0.9765, 0.6184], ["O", 0.8993, 0.1573, 0.6561], ["O", 0.8185, 0.6104, 0.9281], ["Y", 0.0333, 0.3303, 0.6554], ["Hf", 0.5885, 0.5762, 0.5282], ["O", 0.3063, 0.7469, 0.9039], ["O", 0.9928, 0.1468, 0.1689], ["Hf", 0.3945, 0.3653, 0.7026], ["O", 0.6471, 0.7645, 0.5063], ["O", 0.1789, 0.6296, 0.4645], ["Hf", 0.8966, 0.5202, 0.3407], ["Y", 0.1452, 0.785, 0.3201], ["O", 0.6277, 0.6512, 0.7115], ["O", 0.7874, 0.0105, 0.1886], ["O", 0.6701, 0.2651, 0.3455], ["O", 0.1206, 0.6827, 0.7291], ["Y", 0.7127, 0.9738, 0.9794], ["Y", 0.9645, 0.7382, 0.879], ["O", 0.2649, 0.3462, 0.5462], ["O", 0.6218, 0.8629, 0.8353], ["O", 0.2791, 0.6609, 0.203], ["Y", 0.2262, 0.871, 0.6892], ["Hf", 0.4741, 0.8647, 0.4908], ["Y", 0.7587, 0.8804, 0.3587], ["O", 0.0928, 0.6018, 0.9747], ["O", 0.8677, 0.6717, 0.6935], ["Y", 0.7035, 0.2214, 0.5517], ["O", 0.4086, 0.8828, 0.1075], ["Hf", 0.2264, 0.5821, 0.8507], ["Hf", 0.9669, 0.9673, 0.1303], ["O", 0.8273, 0.1007, 0.4224], ["Hf", 0.7571, 0.5087, 0.7791], ["O", 0.5136, 0.3429, 0.1207], ["Hf", 0.4503, 0.7394, 0.2268], ["Hf", 0.7301, 0.8265, 0.6762], ["O", 0.3095, 0.1877, 0.7325], ["Hf", 0.4847, 0.4914, 0.9944], ["Hf", 0.0106, 0.6698, 0.5613], ["O", 0.3446, 0.8705, 0.343], ["Hf", 0.2695, 0.926, 0.9909], ["Hf", 0.4811, 0.7417, 0.8194], ["Hf", 0.258, 0.1545, 0.5374], ["O", 0.9756, 0.4834, 0.5251], ["O", 0.6319, 0.1265, 0.8398], ["O", 0.2266, 0.4238, 0.2893], ["O", 0.4323, 0.3067, 0.8918], ["Hf", 0.9835, 0.0505, 0.7958], ["O", 0.9039, 0.3944, 0.8004], ["O", 0.083, 0.1859, 0.4662], ["Y", 0.9369, 0.2917, 0.986], ["O", 0.4178, 0.5485, 0.8216], ["O", 0.6447, 0.7793, 0.2081], ["O", 0.419, 0.5167, 0.5971], ["O", 0.5713, 0.664, 0.9724], ["Hf", 0.6121, 0.4262, 0.2647], ["O", 0.0766, 0.2113, 0.8525], ["O", 0.7607, 0.2619, 0.0846], ["O", 0.1096, 0.9193, 0.8654], ["O", 0.2972, 0.4685, 0.0063], ["O", 0.4077, 0.7739, 0.6498], ["O", 0.2738, 0.1138, 0.0317], ["O", 0.3803, 0.9537, 0.8327], ["Y", 0.1331, 0.2473, 0.2737], ["O", 0.857, 0.8179, 0.0532], ["O", 0.6849, 0.4232, 0.6243], ["O", 0.5691, 0.9695, 0.3646], ["O", 0.5107, 0.2322, 0.6231], ["O", 0.8997, 0.0759, 0.9638]]}, "structure_after_r2scan": {"lattice_angstrom": [[10.686, 0.015, -0.185], [0.015, 10.748, 0.143], [-0.185, 0.143, 10.89]], "sites_fractional": [["O", 0.7148, 0.5263, 0.4042], ["Hf", 0.736, 0.6663, 0.0839], ["O", 0.3669, 0.0017, 0.5751], ["O", 0.1198, 0.3395, 0.0687], ["Hf", 0.3084, 0.5069, 0.4399], ["O", 0.8705, 0.88, 0.5571], ["O", 0.7678, 0.514, 0.1854], ["Y", 0.4313, 0.0515, 0.228], ["O", 0.4864, 0.4443, 0.3994], ["O", 0.3088, 0.156, 0.3569], ["O", 0.1077, 0.8483, 0.5169], ["O", 0.0201, 0.5916, 0.2221], ["O", 0.5091, 0.5683, 0.17], ["O", 0.6449, 0.4231, 0.91], ["Hf", 0.4921, 0.0641, 0.73], ["Hf", 0.5978, 0.2408, 0.9898], ["O", 0.8546, 0.9089, 0.798], ["O", 0.2086, 0.4059, 0.7794], ["Hf", 0.9925, 0.0092, 0.4935], ["O", 0.933, 0.3337, 0.3087], ["O", 0.9971, 0.9381, 0.3156], ["O", 0.9089, 0.7033, 0.3955], ["Hf", 0.8174, 0.1868, 0.258], ["Hf", 0.2413, 0.2712, 0.9362], ["Hf", 0.1664, 0.5274, 0.1381], ["O", 0.1154, 0.0448, 0.6482], ["O", 0.5651, 0.0826, 0.0777], ["O", 0.4516, 0.6793, 0.4108], ["O", 0.1326, 0.8832, 0.1148], ["O", 0.6214, 0.9958, 0.6093], ["O", 0.8958, 0.164, 0.6542], ["O", 0.8211, 0.6103, 0.9327], ["Y", 0.0299, 0.3368, 0.6595], ["Hf", 0.5896, 0.5738, 0.5314], ["O", 0.3059, 0.7475, 0.8975], ["O", 0.9904, 0.1506, 0.1674], ["Hf", 0.397, 0.3635, 0.7054], ["O", 0.646, 0.7679, 0.5081], ["O", 0.1709, 0.6274, 0.4639], ["Hf", 0.8969, 0.5176, 0.3437], ["Y", 0.1449, 0.7819, 0.3179], ["O", 0.6279, 0.6561, 0.7166], ["O", 0.7881, 0.0079, 0.1869], ["O", 0.6708, 0.2618, 0.3456], ["O", 0.1176, 0.6848, 0.7257], ["Y", 0.7094, 0.974, 0.977], ["Y", 0.9649, 0.7409, 0.8796], ["O", 0.2594, 0.3496, 0.5497], ["O", 0.611, 0.8786, 0.8204], ["O", 0.2766, 0.6621, 0.2046], ["Y", 0.2279, 0.8708, 0.6918], ["Hf", 0.4687, 0.867, 0.4839], ["Y", 0.7583, 0.8761, 0.3561], ["O", 0.0948, 0.6039, 0.972], ["O", 0.865, 0.6712, 0.6972], ["Y", 0.7018, 0.199, 0.5512], ["O", 0.4075, 0.8803, 0.1073], ["Hf", 0.2251, 0.5816, 0.8494], ["Hf", 0.9661, 0.9702, 0.1287], ["O", 0.8251, 0.084, 0.4207], ["Hf", 0.7569, 0.5093, 0.7844], ["O", 0.5183, 0.3419, 0.1229], ["Hf", 0.4522, 0.7379, 0.2276], ["Hf", 0.7299, 0.829, 0.6741], ["O", 0.3149, 0.1857, 0.7312], ["Hf", 0.4866, 0.4934, 0.9968], ["Hf", 0.0003, 0.6835, 0.5595], ["O", 0.3392, 0.8752, 0.3381], ["Hf", 0.2677, 0.9248, 0.9877], ["Hf", 0.482, 0.7413, 0.8174], ["Hf", 0.2617, 0.1576, 0.5377], ["O", 0.9704, 0.4923, 0.53], ["O", 0.6325, 0.1308, 0.8444], ["O", 0.2254, 0.4243, 0.2913], ["O", 0.4302, 0.3099, 0.8963], ["Hf", 0.9829, 0.0515, 0.7917], ["O", 0.9068, 0.3961, 0.8048], ["O", 0.0864, 0.1773, 0.46], ["Y", 0.9374, 0.2837, 0.9864], ["O", 0.4175, 0.5503, 0.8226], ["O", 0.6483, 0.7722, 0.2092], ["O", 0.4195, 0.5172, 0.5989], ["O", 0.5765, 0.6691, 0.9754], ["Hf", 0.6063, 0.428, 0.2726], ["O", 0.0781, 0.2076, 0.8542], ["O", 0.7636, 0.2562, 0.0842], ["O", 0.1076, 0.9159, 0.8619], ["O", 0.2985, 0.4712, 0.008], ["O", 0.4103, 0.7784, 0.6479], ["O", 0.2773, 0.1114, 0.0351], ["O", 0.376, 0.9575, 0.833], ["Y", 0.1343, 0.2473, 0.274], ["O", 0.8574, 0.8194, 0.0515], ["O", 0.6807, 0.4281, 0.6316], ["O", 0.566, 0.965, 0.3572], ["O", 0.5105, 0.2316, 0.6259], ["O", 0.9018, 0.0725, 0.9612]]}, "run_times": ["r²SCAN and HSE06 on the channel's crystal in our DFT code (4 atoms): 11 s on 16 vCPUs (Intel Xeon).", "melt, quench and vibrations of the glass with PET-MAD, 6 runs (97 atoms): 1,533 to 2,542 s each on 4 vCPUs (AMD EPYC).", "r²SCAN relaxation of the glass in our DFT code, 6 runs (97 atoms): 140 to 791 s each on 16 vCPUs (AMD EPYC, Intel Xeon).", "levels of the glass in our DFT code, once with HSE06 and twice with dielectric-dependent PBE0, 6 runs (97 atoms): 467 to 721 s each on 16 vCPUs (AMD EPYC, Intel Xeon).", "melt and quench of the insulator on the channel with PET-MAD, 10 runs (291 atoms): 1,187 to 2,361 s each on 16 vCPUs (AMD EPYC, Intel Xeon).", "r²SCAN relaxation of the stack in our DFT code, 10 runs (381 atoms): 486 to 1,016 s each on 16 vCPUs (AMD EPYC, Intel Xeon)."]}